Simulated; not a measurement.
{"fragment": "Cl", "formula": "Cl", "covered_by": "Cl*, 6 in the cell, or 4.8 a nm²", "face": "tetragonal MoSi₂(112)", "about": "Part of a network of reactions for the thermal atomic layer deposition of MoSi2 on itself. The slab was cut from the crystal at rev-vdW-DF2's lattice (a = 3.215, c = 7.867 Å), and is 8.3 Å thick, with its lowest 57% of atoms held and Si outermost. In rev-vdW-DF2 it had the lowest surface energy of 19 endings of 9 low-index faces that aren't polar, each in its smallest cell, at chemical potentials midway between those of the film's equilibria with its two neighbouring solids. In rev-vdW-DF2's tests of this slab with Cl, CO and an adatom, a finer k-mesh than the energies' moved an energy of adsorption by up to 0.02 eV (1.8%), a wider cell (where the site was the same) by 0.03 eV (2.3%), and more held layers by 0.09 eV (7.4%), where the percentages are of those energies' mean size. Its outer atoms shift off their symmetric places, in patterns that lie within 0.02 eV a cell of one another. The film is taken to be this form of the crystal, though it may grow in another, or be amorphous.", "method": "Plane-wave PAW DFT in our DFT code. rev-vdW-DF2 made the structures and vibrations, from starts that learned potentials proposed, and r²SCAN+rVV10, optB88-vdW and RPBE are single points on those structures. optB88-vdW is close kin to rev-vdW-DF2, so their agreement shows little. RPBE has no dispersion, so it binds large fragments too weakly, to the slab and to each other. A star marks what is adsorbed. Energies are electronic, with no zero-point energy unless they say so. PET-MAD ran with D3 dispersion. The slab is Mo24Si60, with its lowest 48 atoms held, in a cell of 1.24 nm² by 25 Å, with a dipole correction. Its k-mesh is 2×2 shifted for structures and 3×3 for energies, which are extrapolated from a Gaussian smearing of 0.2 eV. Each energy had a search for lower electronic states. rev-vdW-DF2's also tested for a magnet, and the other methods have spin only where it found one. In a bond or a structure the slab's atoms are marked (s) and the layer's (l), and z is from the slab's highest atom under the layer alone. Atoms count as bonded within 1.22 times the sum of their covalent radii plus 0.1 Å, and hollows of different stacking aren't told apart. Wavenumbers are with the slab held still, so by the reduced mass the stretch of a bond to one of its atoms is too low, by up to about half where that atom is much the lighter. The layer is held still too, so the stretch of a heavy atom's bond to one of its light atoms can be several times too low. The layer's copies are spectators, and whatever the equation names is added to them. Every structure has that same count, which stay whole on the slab but are arranged anew, and its energy is taken against the layer alone, as its own search arranged it, which needn't be the lowest way. What is added can squeeze the spectators into the rest of a small cell, which can cost more than on a wide face at this coverage. Only a metal atom that is added, bare or in a complex, may bond to spectators, and not if one of its ligands is their like. Any other bond to one counts as another species, and so as another step. Whether such a layer would form, or last at a process's temperature, isn't tested here.", "the_layer_alone_in_rev-vdW-DF2": {"copies_by_their_bonds": {"Cl to 1 Si": 6}}, "known_errors": ["Against 9 binding energies of H, O and small molecules on Ru, Rh and Ir, derived from measurements, the mean absolute error was 0.33 eV (29% of the mean size) in rev-vdW-DF2, 0.49 (43%) in r²SCAN+rVV10, 0.33 (29%) in optB88-vdW and 0.29 (25%) in RPBE. In rev-vdW-DF2, all of them were too strong. RPBE's error is mostly that of NH₃ and two alkanes, which it binds too weakly or not at all. In rev-vdW-DF2, 7 differences between them of over 0.2 eV (0.61 on average) were 25% off, and 100% had the right sign. So rev-vdW-DF2 missed our pass mark (0.2 eV and 25%, with differences under 50% off and 85% right in sign). Trends between faces are barely tested. No measured case had a halogen, a precursor or a large ligand, or was on Mo or a compound.", "That check is of clean faces. Among spectators only two values were checked, water's binding among O on Ru and CO's barrier to burning among O on Rh (with 0.44 of a layer, against the measured 0.5), and the mean absolute error was 0.18 eV (20% of the mean size) in rev-vdW-DF2, 0.33 (37%) in r²SCAN+rVV10, 0.18 (21%) in optB88-vdW and 0.27 (30%) in RPBE. These are too few for a pass.", "A lower arrangement may exist. A fragment that is no step's reactant has seldom had such a start.", "Of 161 random states and tops on covered faces, a search twice as long from another seed found one lower by over 0.1 eV for 29 (18%), by 1.12 eV at most, and only a higher one for 25. It found one for 1 of the 2 that had none.", "In 14 random cases with no spin in the narrower cells, VASP's r²SCAN+rVV10 gave the saddles' heights over their two ends within 0.008 eV of this program's on average (1.0% of their mean size), and 0.04 eV at worst."], "search": "The learned potential PET-MAD relaxed 68 starts, and then 32 changes to the lowest. Another learned potential relaxed the lowest again. DFT relaxed 5 of the proposed structures.", "reaction": "Cl(g) → Cl*", "its_energy_eV": {"covered": {"rev-vdW-DF2": -3.17, "r²SCAN+rVV10": -3.27, "optB88-vdW": -3.21, "RPBE": -2.45, "range": "0.82 eV, 27% of their mean size (0.10 eV without RPBE)", "signs": "agree"}, "clean": {"rev-vdW-DF2": -3.78, "r²SCAN+rVV10": -3.88, "optB88-vdW": -3.77, "RPBE": -3.45}}, "rise_from_the_clean_face_eV": {"rev-vdW-DF2": 0.61, "r²SCAN+rVV10": 0.61, "optB88-vdW": 0.56, "RPBE": 1.0, "range": "0.44 eV, 63% of their mean size (0.05 eV without RPBE)", "signs": "agree"}, "in_rev-vdW-DF2": {"bonded": "Cl to 1 Si", "bonded_on_the_clean_face": "Cl to 1 Si", "bonds_to_the_slab_Å": {"Cl1–Si(s)": [2.09]}, "bader_charge_e": -0.72, "work_function_eV": {"the_layer_alone": 5.84, "with_it": 5.68}, "to_the_nearest_spectators_Å": ["Cl1–Cl(l) 3.45", "Cl1–Cl(l) 4.28", "Cl1–Cl(l) 4.45"], "structure_Å": "Cl1 0.00 0.00 2.09; Si(s) 0.20 0.14 0.01; Cl(l) 2.88 1.83 2.64; Cl(l) -2.91 -3.14 2.08; Cl(l) -2.93 3.34 2.08"}, "notes_on_the_results": {"doubts": ["Cl*, with the layer, moves an atom of the slab by about 1.36 Å, so it doesn't simply lie on the face as that was cut."]}, "run_times": ["a search for a fragment's layers with the learned potential PET-MAD (102 atoms): 1,778 s on 16 vCPUs (AMD EPYC).", "anneals by molecular dynamics, and relaxations with a learned potential, and not DFT (90 atoms): 94 s on one shared H100.", "relaxations with a learned potential, and not DFT, 2 runs (90 to 91 atoms): 1 to 2 s each on one shared H100.", "rev-vdW-DF2 relaxation of a slab in our DFT code, 10 runs (90 to 91 atoms): 42 to 244 s each on 16 vCPUs (AMD EPYC, Intel Xeon).", "rev-vdW-DF2 single point on a slab in our DFT code, with a search for lower electronic states, 4 runs (90 to 91 atoms): 78 to 748 s each on 16 vCPUs (AMD EPYC, Intel Xeon).", "a search for a fragment's poses with the learned potential PET-MAD (85 atoms): 50 s on 16 vCPUs (AMD EPYC).", "a search for a fragment's poses among spectators with the learned potential PET-MAD (91 atoms): 385 s on 16 vCPUs (Intel Xeon).", "r²SCAN+rVV10 single point on a slab in our DFT code, with a search for lower electronic states, 2 runs (90 to 91 atoms): 88 to 196 s each on 16 vCPUs (AMD EPYC, Intel Xeon).", "optB88-vdW single point on a slab in our DFT code, with a search for lower electronic states, 2 runs (90 to 91 atoms): 33 to 39 s each on 16 vCPUs (AMD EPYC, Intel Xeon).", "RPBE single point on a slab in our DFT code, with a search for lower electronic states, 2 runs (90 to 91 atoms): 20 to 36 s each on 16 vCPUs (AMD EPYC).", "rev-vdW-DF2 force constants of an adsorbate by finite differences in our DFT code (91 atoms): 80 s on 16 vCPUs (AMD EPYC)."]}